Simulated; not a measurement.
{"material": "monolayer HfSe₂ on Sb(0001)", "family": "contacts to monolayer semiconductors", "design": {"channel": "HfSe2", "contact": "Sb", "face": null}, "system": "monolayer HfSe₂ on Sb(0001)", "channel": "HfSe₂", "contact": "Sb", "contact_structure": "arsenic type", "contact_face": "(0001)", "method": "One unstrained sheet on a slab of the contact, relaxed in r²SCAN+rVV10 by our DFT code, with 0.1 eV of Gaussian smearing, from a structure that the learned potential PET-MAD had chosen and relaxed. The free sheet's HSE06 band edges, with spin–orbit shifts from r²SCAN in VASP, are placed by the electrostatic potential at the sheet's innermost atoms. The values are the cells' weighted mean.", "check_against_measurements": {"summary": "Against published spectra of 18 monolayers on clean conductors (such as those of Bruix et al.), hole barriers were 0.20 eV off (root mean square, and 0.64 at worst), and the change from one channel to another 0.13 eV off, while three monolayer transistors' electron barriers (Xing et al. and Liu et al.) were 0.16 to 0.63 eV under the calculated ones. The change from one contact to another is much less sure: in those spectra it was 0.23 eV off, no better than predicting no change (0.20), and in devices, mostly of thicker flakes that were calculated as one sheet, it was 0.34 eV off against 0.42, a gain that rests on one laboratory's series, with only 5 of 14 large calculated changes measured at half their size or more. One more measured contact gave no result, as its relaxation didn't settle. A later comparison, with one spectrum each of MoSSe, WSSe, PtTe₂, phosphorene, arsenene and PbI₂ (such as that of Sakano et al.), was worse: their hole barriers were 0.38 eV off (0.73 for phosphorene), and a change of channel 0.41 eV, against 0.73 for predicting none. Beyond those, only the dichalcogenides of Mo and W, PtSe₂, InSe and GaSe were compared. The other properties, the metallic compounds and most of the other contacts weren't.", "properties": {"electron barrier": {"bar": "missed, with an error of 0.23 eV in a change of contact in spectra, against 0.20 for predicting no change, though it met the bar in devices and, over all the spectra, for a change of channel", "least_change_taken_as_resolved": "0.45 eV"}, "hole barrier": {"bar": "missed, with an error of 0.23 eV in a change of contact in spectra, against 0.20 for predicting no change, though it met the bar in devices and, over all the spectra, for a change of channel", "least_change_taken_as_resolved": "0.45 eV"}}, "failed": {"a barrier's change between two contacts, against spectra": "an error in a change of 0.23 eV, against a bar of 0.40 and 0.20 for predicting no change, though it beat that against devices"}}, "limits": "This is an ideal, clean and static contact to an undoped sheet, unlike a metal that is evaporated straight onto one. The free sheet's edges are moved rigidly, which leaves out the contact's screening of the gap and the mixing of their states. Barriers read from transistors can be far lower. Only pure Fe, Co and Ni have spin, and no charge density wave is looked for. The sheet can shift one thin slab's work function by up to about 0.3 eV.", "definitions": "The electron barrier is the sheet's conduction edge less the Fermi level, and the hole barrier the Fermi level less its valence edge. The spacing is between the two facing planes of atoms. The work of separation parts the two without letting either relax.", "free_sheet": {"structure": "1T", "lattice_A": [3.754, 3.754], "ionisation_energy_eV": 5.908, "electron_affinity_eV": 4.772}, "values": {"electron_barrier_eV": 0.209, "hole_barrier_eV": 0.927, "work_function_of_slab_underside_eV": 4.337, "vacuum_level_change_on_adding_sheet_eV": 0.614, "rigid_work_of_separation_J_per_m2": 0.248, "spacing_between_outer_planes_A": 3.396}, "cells": [{"contact_thickness": "6 planes", "contact_strains": [0.0018, 0.0018], "area_A2": 48.83, "weight": 0.5, "values": {"electron_barrier_eV": 0.209, "hole_barrier_eV": 0.927, "work_function_of_slab_underside_eV": 4.333, "vacuum_level_change_on_adding_sheet_eV": 0.617, "rigid_work_of_separation_J_per_m2": 0.247, "spacing_between_outer_planes_A": 3.384}, "largest_force_eV_per_A": 0.004, "structure_from_learned_potential": {"cell_A": [[7.509, 0.0, 0.0], [-3.754, 6.503, 0.0], [0.0, 0.0, 29.644]], "symbols": ["Hf", "Se", "Se", "Hf", "Se", "Se", "Hf", "Se", "Se", "Hf", "Se", "Se", "Sb", "Sb", "Sb", "Sb", "Sb", "Sb", "Sb", "Sb", "Sb", "Sb", "Sb", "Sb", "Sb", "Sb", "Sb", "Sb", "Sb", "Sb"], "positions_A": [[1.512, 4.265, 21.098], [1.519, 6.443, 22.634], [3.39, 5.338, 19.536], [-0.361, 7.529, 21.094], [-0.36, 9.693, 22.644], [1.531, 8.607, 19.523], [5.274, 4.269, 21.098], [5.274, 6.444, 22.638], [7.144, 5.368, 19.54], [3.398, 7.519, 21.09], [3.395, 9.687, 22.643], [5.271, 8.608, 19.516], [0.017, 0.028, 16.218], [3.725, 2.171, 16.224], [0.013, 4.299, 16.213], [1.257, 2.162, 14.676], [5.003, 4.333, 14.736], [1.251, 6.502, 14.745], [2.503, 4.335, 12.388], [-1.252, 6.503, 12.388], [6.257, 2.168, 12.388], [3.754, 6.503, 10.888], [3.754, 2.168, 10.888], [0.0, 4.335, 10.888], [1.252, 2.168, 8.498], [5.006, 4.335, 8.498], [1.252, 6.503, 8.498], [2.503, 4.335, 7.0], [-1.252, 6.503, 7.0], [6.257, 2.168, 7.0]]}, "structure_after_dft": {"cell_A": [[7.509, 0.0, 0.0], [-3.754, 6.503, 0.0], [0.0, 0.0, 29.644]], "symbols": ["Hf", "Se", "Se", "Hf", "Se", "Se", "Hf", "Se", "Se", "Hf", "Se", "Se", "Sb", "Sb", "Sb", "Sb", "Sb", "Sb", "Sb", "Sb", "Sb", "Sb", "Sb", "Sb", "Sb", "Sb", "Sb", "Sb", "Sb", "Sb"], "positions_A": [[1.513, 4.269, 21.126], [1.517, 6.442, 22.674], [3.389, 5.343, 19.564], [-0.361, 7.531, 21.124], [-0.361, 9.691, 22.68], [1.528, 8.608, 19.553], [5.272, 4.271, 21.12], [5.272, 6.442, 22.676], [7.145, 5.368, 19.568], [3.398, 7.521, 21.123], [3.393, 9.688, 22.678], [5.269, 8.609, 19.543], [0.023, 0.035, 16.17], [3.721, 2.174, 16.181], [0.016, 4.295, 16.165], [1.26, 2.166, 14.603], [5.004, 4.335, 14.675], [1.25, 6.506, 14.685], [2.503, 4.335, 12.349], [-1.252, 6.503, 12.349], [6.257, 2.168, 12.349], [3.754, 6.503, 10.852], [3.754, 2.168, 10.852], [0.0, 4.335, 10.852], [1.252, 2.168, 8.544], [5.006, 4.335, 8.544], [1.252, 6.503, 8.544], [2.503, 4.335, 7.029], [-1.252, 6.503, 7.029], [6.257, 2.168, 7.029]]}}, {"contact_thickness": "8 planes", "contact_strains": [0.0018, 0.0018], "area_A2": 48.83, "weight": 0.5, "values": {"electron_barrier_eV": 0.21, "hole_barrier_eV": 0.926, "work_function_of_slab_underside_eV": 4.341, "vacuum_level_change_on_adding_sheet_eV": 0.612, "rigid_work_of_separation_J_per_m2": 0.249, "spacing_between_outer_planes_A": 3.407}, "largest_force_eV_per_A": 0.005, "structure_from_learned_potential": {"cell_A": [[7.509, 0.0, 0.0], [-3.754, 6.503, 0.0], [0.0, 0.0, 33.552]], "symbols": ["Hf", "Se", "Se", "Hf", "Se", "Se", "Hf", "Se", "Se", "Hf", "Se", "Se", "Sb", "Sb", "Sb", "Sb", "Sb", "Sb", "Sb", "Sb", "Sb", "Sb", "Sb", "Sb", "Sb", "Sb", "Sb", "Sb", "Sb", "Sb", "Sb", "Sb", "Sb", "Sb", "Sb", "Sb"], "positions_A": [[1.151, 0.313, 24.999], [1.157, 2.487, 26.541], [3.028, 1.392, 23.447], [-0.717, 3.573, 24.997], [-0.721, 5.739, 26.544], [1.176, 4.657, 23.444], [4.914, 0.319, 25.006], [4.92, 2.49, 26.549], [6.784, 1.412, 23.429], [3.041, 3.568, 25.006], [3.038, 5.739, 26.552], [4.914, 4.65, 23.424], [0.01, -0.026, 20.124], [3.778, 2.194, 20.106], [-0.034, 4.333, 20.105], [1.251, 2.16, 18.631], [5.002, 4.342, 18.566], [1.256, 6.499, 18.625], [2.503, 4.335, 16.283], [-1.252, 6.503, 16.283], [6.257, 2.168, 16.283], [3.754, 6.503, 14.787], [3.754, 2.168, 14.787], [0.0, 4.335, 14.787], [1.252, 2.168, 12.376], [5.006, 4.335, 12.376], [1.252, 6.503, 12.376], [2.503, 4.335, 10.879], [-1.252, 6.503, 10.879], [6.257, 2.168, 10.879], [3.754, 6.503, 8.501], [3.754, 2.168, 8.501], [0.0, 4.335, 8.501], [1.252, 2.168, 7.0], [5.006, 4.335, 7.0], [1.252, 6.503, 7.0]]}, "structure_after_dft": {"cell_A": [[7.509, 0.0, 0.0], [-3.754, 6.503, 0.0], [0.0, 0.0, 33.552]], "symbols": ["Hf", "Se", "Se", "Hf", "Se", "Se", "Hf", "Se", "Se", "Hf", "Se", "Se", "Sb", "Sb", "Sb", "Sb", "Sb", "Sb", "Sb", "Sb", "Sb", "Sb", "Sb", "Sb", "Sb", "Sb", "Sb", "Sb", "Sb", "Sb", "Sb", "Sb", "Sb", "Sb", "Sb", "Sb"], "positions_A": [[1.156, 0.313, 25.012], [1.161, 2.484, 26.562], [3.032, 1.394, 23.456], [-0.714, 3.573, 25.01], [-0.716, 5.736, 26.564], [1.176, 4.656, 23.451], [4.918, 0.319, 25.008], [4.921, 2.486, 26.566], [6.79, 1.409, 23.439], [3.045, 3.567, 25.014], [3.04, 5.736, 26.568], [4.917, 4.65, 23.432], [0.011, -0.03, 20.048], [3.781, 2.2, 20.029], [-0.039, 4.337, 20.036], [1.25, 2.165, 18.548], [5.004, 4.345, 18.47], [1.254, 6.5, 18.538], [2.503, 4.335, 16.199], [-1.252, 6.503, 16.199], [6.257, 2.168, 16.199], [3.754, 6.503, 14.698], [3.754, 2.168, 14.698], [0.0, 4.335, 14.698], [1.252, 2.168, 12.427], [5.006, 4.335, 12.427], [1.252, 6.503, 12.427], [2.503, 4.335, 10.926], [-1.252, 6.503, 10.926], [6.257, 2.168, 10.926], [3.754, 6.503, 8.612], [3.754, 2.168, 8.612], [0.0, 4.335, 8.612], [1.252, 2.168, 7.097], [5.006, 4.335, 7.097], [1.252, 6.503, 7.097]]}}], "notes_on_the_results": {"notes": ["in the slab's own method the sheet's conduction edge lies at +0.04 eV from the Fermi level, so with 0.1 eV of smearing electrons enter that band and hold the Fermi level there; the electron barrier uses HSE06's edge with its spin–orbit shift, which lies at +0.17 eV from that one"]}, "run_times": ["starting structure from the learned potential PET-MAD, 2 runs (30 to 36 atoms): 23 to 24 s each on 16 vCPUs (AMD EPYC).", "r²SCAN+rVV10 relaxation in our DFT code, 2 runs (30 to 36 atoms): 158 to 294 s each on 16 vCPUs (Intel Xeon).", "r²SCAN+rVV10 single point in our DFT code, 2 runs (30 to 36 atoms): 100 to 107 s each on 16 vCPUs (AMD EPYC, Intel Xeon).", "r²SCAN+rVV10 single points on the whole and its two parts in our DFT code, 2 runs (30 to 36 atoms): 86 to 96 s each on 16 vCPUs (AMD EPYC)."]}